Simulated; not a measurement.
{"formula": "Sr2AgPtO6", "space_group": "P2_1/c", "property": "orbital make-up of the electronic states", "method": {"name": "r²SCAN, with Löwdin's projections of the states", "program": "our DFT code", "known_error": "In our tests on 61 crystals, our DFT code and VASP agreed within 0.05 eV on a centre and 1 point on a share nine times in ten, but another choice of orbitals often changes a share by 10 to 60% of itself, and typically moves a centre by 0.1 eV, or by 0.3 for an early metal's d and 0.7 for a metal's p."}, "notes": ["Our DFT code projects the states on free atoms' orbitals, made orthogonal by Löwdin's method, and our own script averages over energy, so counts and shares are approximate.", "A shell's centre is the mean energy of the middle 80% of its filled states, over all its element's atoms, and its marks are the means around their 10% and 90% points. Its count includes its share of the bonds, so a formally empty shell has one too.", "What a shell has below the lowest energy that is counted, as in the 2s bands of N, O and F, is left out, so its count can be short.", "Energies are from the Fermi level, and states are counted down to −12 eV. A shell may have gaps between its marks, so its centre is a mean and needn't be a level. Weight in a distant band can pull a mark far out, and the centre too.", "Densities of states are of both spins, and are converged to about 5%, except beside narrow peaks and in dips. Those at the Fermi level are averaged over about 0.1 eV, so beside a steep edge they take in its tail.", "The rest of the states lies in shells that aren't named, such as most elements' outer s, or in no orbital, as between the atoms. Most metals' empty p shells aren't projected on, so their neighbours' counts and shares take in part of that weight.", "The empty d shell of Sr is projected on for the shares, and not for the counts.", "The d shell of Sr is wide enough to take in part of the neighbours' states, so its weight at the Fermi level can be too high.", "These states are calculated without spin–orbit coupling, which would split Pt 5d.", "The remaining notes are on the crystal's structure and ground state.", "Without a U, r²SCAN can turn an insulating oxide or halide with moments into a metal.", "The magnetic orders were compared without spin–orbit coupling, which is strong on Pt, and can change which is lowest.", "r²SCAN can give a metal moments that are too large, or that the real one lacks, and can choose the wrong order."], "structure": {"cell": {"a": 5.681, "b": 5.89, "c": 9.822, "beta": 125.38}, "sites": [["Ag", "2a", 0, 0, 0], ["Sr", "4e", 0.2376, 0.0562, 0.7508], ["Pt", "2d", 0.5, 0, 0.5], ["O", "4e", 0.1758, 0.1866, 0.4562], ["O", "4e", 0.2689, 0.7206, 0.4512], ["O", "4e", 0.3544, 0.0289, 0.2644]], "relaxed_in": "r²SCAN", "starting_structure": "a calculated one from the Alexandria database"}, "values": {"filled_shells": {"Ag 4d": {"electrons_per_atom": 9.3, "centre_eV": -3.62, "lower_mark_eV": -5.4, "upper_mark_eV": -1.2}, "Pt 5d": {"electrons_per_atom": 7.2, "centre_eV": -4.97, "lower_mark_eV": -6.7, "upper_mark_eV": -0.6}, "O 2p": {"electrons_per_atom": 5.0, "centre_eV": -2.68, "lower_mark_eV": -6.0, "upper_mark_eV": -0.7}}, "states_at_the_fermi_level_per_eV_per_atom": 0.44, "mean_states_per_eV_per_atom_in_ranges_from_the_fermi_level": {"−1.5 to 0 eV": 0.77, "−0.3 to 0 eV": 0.37, "0 to 0.3 eV": 0.34, "0 to 1.5 eV": 0.2}, "shares_at_the_fermi_level_percent": {"O 2p": 57, "Pt 5d": 30, "Ag 4d": 5, "Sr 4d": 3, "the rest": 4}, "states_at_the_fermi_level_per_eV_per_atom_of_its_element": {"Ag 4d": 0.24, "Sr 4d": 0.065, "Pt 5d": 1.32, "O 2p": 0.42}}, "ground_state": {"method": "r²SCAN", "program": "our DFT code", "energy_above_hull_meV_per_atom": 80, "magnetic_order": "ferromagnetic"}, "notes_on_the_results": {"notes": ["Within 1.5 eV of the Fermi level the density of states, per eV and atom and averaged over about 0.1 eV, is highest (1.10) at the lower end of that range. Within 1.5 eV of the Fermi level it is lowest (0.000) at the upper end of that range."]}, "run_times": {"this_property": ["Our DFT code, r²SCAN single point with density of states, 2 runs (20 atoms, 180 k-points, 1,056-point k-mesh for the density of states, spin-polarised): 2.1 to 2.4 min each on 16 vCPUs (AMD EPYC).", "Of these, the runs added for the analysis of the shells (methods run: r²SCAN) used 38 vCPU-minutes.", "Of these, the runs added for the analysis of the Fermi level (methods run: r²SCAN) used 34 vCPU-minutes.", "A calculation may also rest on runs that weren't added for it."]}}